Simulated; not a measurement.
{"formula": "AlTaO4", "space_group": "C2/m", "property": "point defect", "of": {"defect": "interstitial H"}, "method": {"name": "r²SCAN supercell at one k-point, searched from several starting structures in PBEsol, corrected for its size, and set against HSE06's band edges", "program": "VASP 6.6.1, with our DFT code for the band edges and the permittivity, and pydefect 0.10.1 for the correction", "known_error": "Hydrogen's levels were 0.07 eV from measured ones on average in eight semiconductors, though in wide gaps it came out deep where a shallow state is also seen; formation energies were 0.5 eV off for Schottky and Frenkel pairs, nearly all in halides, and a like calculation of neutral oxygen vacancies was 0.8 eV off."}, "notes": ["Charges from +1 to −1 were calculated, in a supercell of 96 atoms whose images lie 9.9 Å apart. There, at one mean-value k-point, away from Γ, VASP relaxed ten defect structures with PBEsol, and then, with r²SCAN, the best at each charge that the defect held. A relaxation stops, often at its first step in the second functional, once it is predicted to gain under 4 meV more in the first or 8 meV in the second, and that gain is counted. One that runs out of steps may have up to 50 meV left. The size correction (after Kumagai and Oba) uses a static permittivity of 9.0 to 13.3 by axis.", "Only its likeliest places were calculated, so a lower one may have been missed. Only the nearest neighbours are listed, so longer bonds may be left out. In such a compound of Ta, HSE06's gap may be too wide as well as too narrow, and the levels' depths err with it. The edges' error also passes into the formation energies of charged states, and of those with a shallow or localised carrier.", "The remaining notes are on the crystal's structure and ground state.", "A real form can lie above another if it is made at high pressure or temperature. DFT can also misrank two forms, as r²SCAN puts rutile above anatase, and hcp Co above bcc.", "In a wide-gap oxide of Ti, V, Nb, Ta, Mo or W, the gap in r²SCAN is typically 0 to 15% below the measured edge of absorption, by our tests."], "caution": "Some of these results are doubtful; see the notes after them.", "structure": {"cell": {"a": 12.131, "b": 3.779, "c": 6.457, "beta": 107.69}, "sites": [["Al", "4i", 0.2009, 0, 0.3208], ["Ta", "4i", 0.1057, 0, 0.7334], ["O", "4i", 0.0576, 0, 0.3646], ["O", "4i", 0.1413, 0, 0.026], ["O", "4i", 0.2623, 0, 0.642], ["O", "4i", 0.3585, 0, 0.2974]], "relaxed_in": "r²SCAN", "starting_structure": "a measured one from the Crystallography Open Database"}, "values": {"host_band_gap_eV": 5.74, "stable_charges": [1, -1], "transition_levels": [{"charges": "+1/-1", "above_valence_band_eV": 4.38, "below_conduction_band_eV": 1.36}], "formation_energy_with_fermi_level_at_valence_band_top_eV": {"+1": -2.41, "-1": 6.36}, "formation_energy_with_fermi_level_in_mid_gap_eV": 0.46, "growth_for_these_energies": {"favours_the_defect": "most", "chemical_potentials_from_elements_at_0_K_eV": {"H": -0.71}, "in_equilibrium_with": ["H₂ gas at 1000 K and 1 bar"]}}, "ground_state": {"method": "r²SCAN", "program": "our DFT code", "energy_above_hull_meV_per_atom": 7, "magnetic_order": "none"}, "notes_on_the_results": {"notes": ["Aligned by the mean electrostatic potential, HSE06's valence-band top lies 0.76 eV below r²SCAN's, and its conduction-band bottom 0.33 eV above r²SCAN's, whose gap is 4.65 eV with the supercell's settings. These values leave out spin–orbit coupling, which hardly changes the ground state's gap. Unless it is said below, a deep level stays put while those edges move, so its depth changes by that edge's shift.", "The level (+1/−1) takes more than one electron at once (negative U), and there the charge 0 lies 0.16 eV higher with its electron self-trapped (and its self-interaction taken out).", "At a charge of +1, it has 1 O at 1.01 Å. At a charge of −1, it has 2 Ta at 2.00 to 2.11 Å and 2 O at 2.06 to 2.41 Å.", "The following capture's numbers are only for information, and aren't settled, since one of its two states is never stable. At a charge of 0 the defect can capture a hole from the valence-band top, which frees 4.54 eV. The atoms then move, by 0.9 amu^½ Å in mass-weighted distance, and give 0.84 eV to phonons, so the emission peaks at 3.70 eV. Of that relaxation, 0.34 eV is the correction for the cell's size, mostly for the ions' polarisation beyond it. The motion and its forces are only those within the cell. By the forces that set off that motion, the phonons' mean energy is 100 meV, and so the Huang–Rhys factor is 8.4. That makes the band 0.68 eV wide at half its height in the cold, and 0.70 eV at 300 K. The two states' parabolas cross 4.1 eV up, which is the classical barrier to capture without light. Any error in HSE06's gap passes into these energies. This capture is at the level (+1/0), 4.54 eV above the valence-band top and 1.20 eV below the conduction-band bottom. That isn't among the levels above, since the state at a charge of 0 misses being stable by 0.16 eV where it comes nearest. In that state the electron traps itself. 72% of its orbital is on one Ta. The Ta's 6 bonds to O, of 1.87 to 2.10 Å, lengthen by between 0.01 and 0.08 Å.", "With the Fermi level at the valence-band top, the formation energy is 2.13 eV at a charge of 0. By these runs that charge is never stable.", "H₂ is taken as no richer than at 1000 K and 1 bar, and all else is at 0 K. Steam and hydrogen's other gaseous compounds are counted only as solids at 0 K, so in a crystal that hydrogen reduces easily the true formation energy is higher. With the Fermi level less than 2.41 eV above the valence-band top its energy is below zero, so it would form until it had pushed the Fermi level back.", "The remaining notes are on the crystal's structure and ground state.", "The crystal lies 7 meV per atom above another structure of this formula, a measured one (COD 9004254) in space group Pbcn."]}, "run_times": {"this_property": ["Our DFT code, r²SCAN single point (12 atoms, 72 k-points): 5 s on 4 vCPUs (Intel Xeon Platinum 8375C).", "Our DFT code, HSE06 single point with band energies (12 atoms, 36 k-points, bands at 7 k-points): 35 s on 16 vCPUs (AMD EPYC).", "Our DFT code, r²SCAN single point with band energies (12 atoms, 128 k-points, bands at 4 k-points): 8 s on 4 vCPUs (AMD EPYC).", "Our DFT code, r²SCAN DFPT Γ-point phonons, permittivity and Born charges with their ground state (12 atoms, 72 k-points, further k-points of its own for the field's response): 15 s on 16 vCPUs (AMD EPYC).", "pydefect, finite-size charge corrections, 16 runs: 2 to 5 s each on 4 vCPUs (AMD EPYC), summing to 53 s.", "Its runs, timed or not, include those on the perfect crystal, and any on an element, but not those behind its hull of competing phases."]}}